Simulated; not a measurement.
{"guest": "S", "face": "C54-TiSi₂(111)", "about": "S in place of Ti, from the face inwards. That bears on whether it gathers at the face of a growing film of TiSi2, or is buried in it. The face was cut from the crystal with a = 4.81, b = 8.27, c = 8.54 Å, with Si outermost.", "method": "Plane-wave PAW DFT in VASP 6.6.1, with its usual datasets at 450 eV. rev-vdW-DF2 made the structures, from the proposals of the learned potential PET-MAD. RPBE, BEEF-vdW and r²SCAN+rVV10 are single points on those, with all lengths scaled to each one's own lattice. The face is an ideal one, in a small cell with no other defect, and energies are electronic unless they say otherwise. The slab is Ti18Si36, 10.6 Å thick with its lowest 15 atoms held, in a cell of 0.68 nm² by 24.4 Å. Its k-mesh is 3×2 shifted for structures and 5×4 shifted for energies, which are extrapolated from a Gaussian smearing of 0.2 eV, and have a dipole correction. The slab's runs have no spin, and each state was tested for a magnet from one start in rev-vdW-DF2. As the clean slab relaxed, an atom moved by 1.07 Å from the ideal cut. Against rev-vdW-DF2's, lengths are +0.7% in RPBE, -0.1% in BEEF-vdW, -0.4% in r²SCAN+rVV10. The guest is counted from H2S less H2, in the gas, and the atom that it replaces from solid Ti, which needn't be in equilibrium with this compound.", "search": "One Ti atom was replaced in each of 3 of its planes. At each site, PET-MAD relaxed 32 starts up to 1.5 Å off the site, and DFT the lowest one or two that stayed within 2.4 Å of it and left the other atoms on theirs. Any structure in which whole planes of the film had slid was set aside, even if lower, since these values are for the unfaulted film. The guest may be lower between the atoms, on top of the face, or where a neighbour has filled the site, none of which is sought here, and nor is any barrier.", "known_errors": ["Our check against measurements, mostly quoted ones, had only lone atoms in pure metals, with no halogen and only two on a lattice site. It added the interstitials' zero-point energies. For the deepest H's energy against the enthalpy of solution in the bulk, in 14 cases (H), rev-vdW-DF2 was off by a mean 0.11 eV (24% of their mean size), and by 21% in the changes between them, which met our mark. The first figure is 42% in RPBE, 52% in BEEF-vdW and 23% in r²SCAN+rVV10. For the face's state against the deepest, beside the enthalpy of segregation, in 15 cases (C, S, Si and H), rev-vdW-DF2 was off by a mean 0.29 eV (23% of their mean size), and by 56% in the changes between them, which missed our mark. The first figure is 25% in RPBE, 25% in BEEF-vdW and 30% in r²SCAN+rVV10. Those on a lattice site were off by 0.70 eV (50%) and 0.75 eV (79%), against measurements that we had marked beforehand as weak.", "In random samples, the differences between a case's states and tops moved by a mean 0.01 eV (1% of their mean size) and at most 0.10 eV, in 174 cases, with two more k-points each way in rev-vdW-DF2. Lone atoms' formation energies then moved by a mean 0.01 eV (1% of their mean size) and at most 0.14 eV, in 171 cases. The Bader charges' grid wasn't tested.", "Our DFT code, a second code with its own datasets, differed on the energies between states and tops by a mean 0.02 eV (1% of their mean size) and at most 0.14 eV, in 122 cases, and in r²SCAN+rVV10 by a mean 0.02 eV (1% of their mean size) and at most 0.15 eV, in 122 cases. It didn't repeat the formation energies.", "On lattice sites, a larger slab moved those differences in rev-vdW-DF2 by a mean 0.11 eV (13% of their mean size) and at most 0.53 eV, in 18 cases, and the formation energies by a mean 0.09 eV (5% of their mean size) and at most 0.59 eV, in 20 cases.", "Between the atoms, a larger slab moved those differences in rev-vdW-DF2 by a mean 0.08 eV (4% of their mean size) and at most 0.37 eV, in 9 cases, and the formation energies by a mean 0.05 eV (4% of their mean size) and at most 0.20 eV, in 9 cases.", "With three times the starts, on the same potential, 1 of 119 states and 1 of 15 tops were new or over 0.05 eV lower."], "sites": [{"site_under_the_outermost_atoms_Å": 1.0, "the_guest_lies": "beside or over the vacancy, rather than in it", "formation_energy_eV": {"rev-vdW-DF2": 1.31, "RPBE": 1.67, "BEEF-vdW": 1.41, "r²SCAN+rVV10": 1.48, "range": "0.36 eV, 25% of their mean size", "signs": "agree"}, "energy_over_that_at_4.7_Å_eV": {"rev-vdW-DF2": -2.31, "RPBE": -2.54, "BEEF-vdW": -2.64, "r²SCAN+rVV10": -2.69, "range": "0.38 eV, 15% of their mean size", "signs": "agree"}, "in_rev-vdW-DF2": {"move_off_the_site_Å": 2.1, "height_over_the_clean_face's_outermost_atoms_Å": 0.95, "nearest_neighbours_Å": {"Si": [2.18, 2.22]}, "bader_charge_e": -1.14, "largest_move_of_a_film_atom_Å": 0.37, "it_and_its_neighbours_Å": "S 0.00 0.00 0.95; Si -0.88 1.69 -0.09; Si -0.64 -1.41 -0.64"}}, {"site_under_the_outermost_atoms_Å": 1.8, "outcome": "No minimum was found with the guest on that site. DFT's starts ended 3 with the guest over 2.4 Å from the site."}, {"site_under_the_outermost_atoms_Å": 4.7, "the_guest_lies": "beside or over the vacancy, rather than in it", "formation_energy_eV": {"rev-vdW-DF2": 3.63, "RPBE": 4.21, "BEEF-vdW": 4.05, "r²SCAN+rVV10": 4.17, "range": "0.58 eV, 14% of their mean size", "signs": "agree"}, "in_rev-vdW-DF2": {"move_off_the_site_Å": 0.92, "height_over_the_clean_face's_outermost_atoms_Å": -5.07, "nearest_neighbours_Å": {"Si": [2.17, 2.2], "Ti": [2.62, 2.64]}, "bader_charge_e": -1.3, "largest_move_of_a_film_atom_Å": 0.4, "it_and_its_neighbours_Å": "S 0.00 0.00 -5.07; Si -0.43 -0.29 -7.18; Si -1.10 -1.65 -4.13; Ti 1.18 -2.29 -5.56; Ti -2.50 0.65 -5.58"}}], "doubts": ["Some of these results are doubtful; see the notes after them."], "notes_on_the_results": {"doubts": ["The state at 1.0 Å isn't the lowest that was found. A structure with the guest over 2.4 Å from the site lies 0.23 eV lower, in rev-vdW-DF2 on the structures' mesh, and such structures weren't sought for themselves."]}, "run_times": ["rev-vdW-DF2 single points on a crystal at several volumes in VASP, 2 runs (2 to 6 atoms): 539 to 784 s each on 16 vCPUs (AMD EPYC).", "RPBE single points on a crystal at several volumes in VASP, 2 runs (2 to 6 atoms): 63 to 281 s each on 16 vCPUs (AMD EPYC).", "BEEF-vdW single points on a crystal at several volumes in VASP, 2 runs (2 to 6 atoms): 542 to 917 s each on 16 vCPUs (AMD EPYC).", "r²SCAN+rVV10 single points on a crystal at several volumes in VASP, 2 runs (2 to 6 atoms): 160 to 1,004 s each on 16 vCPUs (AMD EPYC).", "a search with the learned potential PET-MAD, 4 runs (54 atoms): 44 to 78 s each on 16 vCPUs (AMD EPYC, Intel Xeon).", "rev-vdW-DF2 relaxation of a slab in VASP, with the learned potential PET-MAD choosing the steps, 10 runs (54 atoms): 320 to 1,505 s each on 16 vCPUs (AMD EPYC, Intel Xeon).", "rev-vdW-DF2 single point on a slab in VASP, with Bader's charges by critic2, 3 runs (54 atoms): 620 to 723 s each on 16 vCPUs (AMD EPYC, Intel Xeon).", "RPBE, BEEF-vdW and r²SCAN+rVV10 single points on a slab in VASP, 3 runs (54 atoms): 1,650 to 4,257 s each on 16 vCPUs (AMD EPYC).", "rev-vdW-DF2 test for spin in VASP, 3 runs (54 atoms): 579 to 1,102 s each on 16 vCPUs (AMD EPYC).", "rev-vdW-DF2 relaxation of a molecule, and its single points in four functionals, in VASP, 2 runs (2 to 3 atoms): 132 to 206 s each on 16 vCPUs (AMD EPYC)."]}